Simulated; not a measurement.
{"formula": "TiO(SO4)", "space_group": "Pnma", "property": "surface energy and band edges", "of": {"face": "(1 0 0)", "termination": "O, with S at 1.45 Å beneath it as cut"}, "method": {"name": "r²SCAN on a slab, with HSE06 for the band edges that are marked so", "program": "dft", "known_error": "In our tests on ten faces, ionisation energies were on average 0.4 eV off in HSE06 and 0.8 in r²SCAN, and up to 1.1 and 1.7 too low (MgO), and seven faces' affinities 0.3 and 0.4 eV off on average, and up to 0.9 and 1.2; the surface energy is untested."}, "notes": ["The band edges are the crystal's own, and leave out the face's states in the gap.", "The cut isn't flat, but goes round some atoms.", "The cut breaks 5.8 Ti–O (1.97 Å) bonds per nm², for the two new faces together.", "The slab is bare and stoichiometric. A learned potential (PET-OMat) chose its cut and starting positions, from which r²SCAN relaxed it, with its middle held. A reconstruction may have been missed.", "The remaining notes are on the crystal's structure and ground state.", "A real form can lie above another if it is made at high pressure or temperature. DFT can also misrank two forms, as r²SCAN puts rutile above anatase, and hcp Co above bcc.", "The gap in r²SCAN is typically 20 to 30% too narrow, by our tests."], "caution": "Some of these results are doubtful; see the notes after them.", "values": {"surface_energy_J_per_m2": 0.55, "ionisation_energy_eV": 8.93, "electron_affinity_eV": 6.33, "ionisation_energy_hse06_eV": 9.75, "electron_affinity_hse06_eV": 6.04, "gap_at_face_eV": 2.38, "filled_surface_states_above_valence_top_eV": 0.22, "tensile_surface_stress_averaged_over_directions_N_per_m": 0.7, "outer_atoms_move_out_from_slab_middle_A": {"O": 0.01}}, "structure": {"cell": {"a": 11.115, "b": 5.254, "c": 6.585}, "sites": [["Ti", "4c", 0.0563, 0.25, 0.1564], ["S", "4c", 0.3449, 0.25, 0.9768], ["O", "4a", 0, 0, 0], ["O", "4c", 0.2146, 0.25, 0.0205], ["O", "4c", 0.4081, 0.25, 0.1741], ["O", "8d", 0.1257, 0.5189, 0.3641]], "relaxed_in": "r²SCAN", "starting_structure": "a measured one from the Crystallography Open Database", "slab": {"atoms": 56, "thickness_A": 22.2, "surface_cell": {"a": 5.25, "b": 6.59, "gamma": 90.0}}}, "ground_state": {"method": "r²SCAN", "program": "dft", "energy_above_hull_meV_per_atom": 6, "magnetic_order": "none"}, "notes_on_the_results": {"notes": ["The surface energy isn't converged with thickness: a thinner slab gives 0.48 J/m².", "The remaining notes are on the crystal's structure and ground state.", "Its volume ends 6% larger than in the measured structure from which it began, which is beyond the usual error.", "The crystal lies 6 meV per atom above another structure of this formula, one from the Materials Project in space group C2/c."]}, "run_times": {"this_property": ["The learned potential PET-OMat, first guess at the structure, which DFT may not use (28 atoms): 9 s on 4 vCPUs (Intel Xeon).", "The learned potential PET-OMat, screening and relaxations of candidate slabs, 4 runs: from 7.6 min (at most 200 atoms, 1 face) to 23 min (at most 128 atoms, 12 faces) on 16 vCPUs, summing to 59 min.", "r²SCAN relaxation in a fixed cell, 6 runs (cell with vacuum): from 19 s (28 atoms, 12 k-points, 7 steps) to 2.4 min (84 atoms, 8 k-points, 12 steps) on 16 vCPUs (AMD EPYC), summing to 6.5 min.", "r²SCAN single point, 6 runs: from 28 s (28 atoms, 32 k-points) to 56 s (28 atoms, 16 k-points, cell with vacuum) on 4 vCPUs (AMD EPYC), summing to 3.6 min.", "r²SCAN single point, 6 runs (cell with vacuum): from 18 s (56 atoms, 6 k-points) to 43 s (84 atoms, 8 k-points) on 16 vCPUs (AMD EPYC), summing to 3.0 min.", "r²SCAN single point with band energies, 3 runs (cell with vacuum): from 60 s (56 atoms, 16 k-points, bands at 22 k-points) to 99 s (84 atoms, 8 k-points, bands at 22 k-points) on 16 vCPUs (AMD EPYC), summing to 3.7 min.", "r²SCAN single point with band energies, 2 runs (28 atoms, bands at 1 k-point): 15 s (16 k-points) and 16 s (30 k-points) on 4 vCPUs (AMD EPYC).", "HSE06 single point with band energies (28 atoms, 30 k-points, bands at 2 k-points): 32 s on 16 vCPUs (AMD EPYC).", "HSE06 single point, 3 runs (cell with vacuum): from 3.4 min (28 atoms, 6 k-points) to 12 min (56 atoms, 6 k-points) on 16 vCPUs (AMD EPYC), summing to 23 min.", "Together these used 26 vCPU-hours.", "These runs were for 3 cuts of its faces together."]}}